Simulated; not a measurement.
{"film": "organosilicate glass (SiCOH) with CH₂ as a quarter of its bridges", "guest": "Rh", "method": "Plane-wave PAW DFT in our DFT code, at Γ, in fixed periodic cells with one added atom of the guest. Many starts were proposed by a learned potential, and r²SCAN found every structure here, with a cutoff of 330 eV, coarse grids and a held total spin. Energies are single points at those structures, with a free spin and the program's search for lower electronic states, in r²SCAN, r²SCAN+rVV10 and PBEsol at 570 eV, and in HSE06 and DD-PBE0 at 510 eV. (The cutoffs are smooth, and the program's warnings quote their upper ends, 10% higher.) Another method may prefer another site, spin or path than r²SCAN's. DD-PBE0 is PBE0 with 1/ε∞ of exact exchange, here 0.44. A full shell with a wide gap was tested for a magnetic state only in r²SCAN. There is no spin–orbit coupling, and no thermal or zero-point term. A cell's highest filled and lowest empty Kohn–Sham levels are given where they lie at the guest, shifted for its images, which can put them outside the gap.", "cells": "The film is modelled by 5 periodic cells, with no surface, which were chosen from 12 for a low energy and a wide gap. Each was built from chosen groups, with no dangling bond, by Wooten, Winer and Weaire's bond switching on our own rough springs, at a chosen 1.75 g/cm³, so its chemistry is assumed, and a deposited film has more defects. The learned potential PET-MAD-S 1.6 then relaxed each, with or without a brief anneal, and kept whichever of 50 or more local disturbances lowered it, and r²SCAN+rVV10 relaxed it to zero stress. This record uses 3 of them.", "check_against_measurements": "We found no measured energy of solution or charge level to check these against. Ten ions' bonds in silica, two silicate glasses and As₂Se₃ were a mean of 3.7% from those in X-ray absorption, and mostly too long, which missed our mark of 3%. The measured ions have compensating charges nearby, which these lack, and six are in a glass of another composition.", "known_errors": "Cells scatter by a median 0.14 eV, and in 10 trials another seed's first search moved the stablest energy by a mean of 0.15 eV (each about 6% of a typical one), and at worst by 0.65 eV. In cells four times as large, 9 energies at charge +1 moved by a mean of 0.02 eV (about 1%), 16 at +2 by 0.10 eV (2%), and 10 at higher charges by 0.25 eV (5%), and at worst by 0.53 eV. About a tenth of charged sites have a potential that is centred away from the guest, and can be further off. VASP's r²SCAN, at the same structures, differed from 21 energies of solution by a mean of 0.04 eV (1.5%). A search twice as hard found a site over 0.1 eV lower for 16 of 81 charges, and ended that much higher for 3. Real films have rarer and deeper sites, and other defects, than a few small cells do, and their density may differ.", "film_alone": {"atoms_in_a_cell": {"Si": 32, "C": 16, "O": 48, "H": 32}, "density_g_per_cm3": 1.85, "r²SCAN_permittivity_at_Γ_as_a_median_of_three_cells": {"static": 3.51, "optical": 2.25}, "gap_at_Γ_eV": {"r²SCAN": 5.6, "r²SCAN+rVV10": 5.43, "PBEsol": 5.04, "HSE06": 6.34, "DD-PBE0": 8.67}}, "definitions": "An energy of solution is that of moving one atom from its own crystal (fcc Rh, relaxed in each semilocal method on a dense mesh), or from the vacuum, to the lowest site found in a cell. Any electrons go to or from the middle of that method's gap. A real contact sets another Fermi level, and each eV higher adds the charge × 1 eV, so a negative energy needn't mean that the metal dissolves. A charge is the whole cell's, and needn't be the guest's oxidation state. Its images are corrected by Kumagai and Oba's scheme. Charges from −1 to +3 were tried. A learned potential relaxed over 100 starts in a cell, in its voids and its bonds, and at each charge r²SCAN relaxed the lowest few and some others. In cell 2 r²SCAN also started from low sites found there for Ir. The guest replaces no atom, so a slow reaction with the film could end lower. A charge has values only if r²SCAN leaves no loose electron, hole or spin in the film in at least half of the cells, though the film's own bonds may take up or give a pair of electrons. A level under 0 or over the gap lies in a band. Two of the film's atoms count as bonded up to 0.33 Å over their covalent radii's sum, unless both are Si, Ge, B or P and they share two or more N, O or C neighbours. A bond is listed as broken or made only if their distance also changes by over 0.5 Å, and a metal's contacts with metals, Si or Ge aren't listed.", "stablest_charge_at_mid-gap": {"r²SCAN": "0", "r²SCAN+rVV10": "0", "PBEsol": "0", "HSE06": "0", "DD-PBE0": "0"}, "references'_moments_μB": {"the_free_atom": 3.0}, "mean_charge_levels_over_the_valence_edge_eV": {"r²SCAN": {"+3/+2": -1.2, "+2/+1": -0.08, "+1/0": 1.99, "0/−1": 3.4}, "r²SCAN+rVV10": {"+3/+2": -1.23, "+2/+1": -0.08, "+1/0": 2.01, "0/−1": 3.37}, "PBEsol": {"+3/+2": -1.01, "+2/+1": 0.1, "+1/0": 1.49, "0/−1": 2.78}, "HSE06": {"+3/+2": -0.64, "+2/+1": 0.5, "+1/0": 2.62, "0/−1": 4.16}, "DD-PBE0": {"+3/+2": 0.3, "+2/+1": 1.62, "+1/0": 4.25, "0/−1": 5.8}}, "methods_agree_on": {"the_stablest_charge": true, "the_sign_from_its_crystal": true, "the_sign_from_the_free_atom": true}, "by_charge": {"−1": {"r²SCAN_lowest_sites": {"cell 1": {"charge_correction_in_that_eV": 0.46, "film's_bonds_changed": {"broken": {"Si–C": 1, "C–H": 1}}, "neighbours_Å": "H 1.51, C 2.09, Si 2.20, C 2.24", "guest's_Bader_charge_e": -0.32, "cell's_moment_μB": 0, "highest_filled_level": {"over_the_film's_valence_edge_eV": 3.04, "share_on_the_guest": 0.75}, "lowest_empty_level": {"over_the_film's_valence_edge_eV": 6.07, "share_on_the_guest": 0.4}}, "cell 2": {"charge_correction_in_that_eV": 0.47, "film's_bonds_changed": {"broken": {"Si–C": 1, "C–H": 1}}, "neighbours_Å": "H 1.51, C 2.08, Si 2.22, C 2.23", "guest's_Bader_charge_e": -0.31, "cell's_moment_μB": 0, "highest_filled_level": {"over_the_film's_valence_edge_eV": 3.09, "share_on_the_guest": 0.51}, "lowest_empty_level": {"over_the_film's_valence_edge_eV": 5.91, "share_on_the_guest": 0.38}}, "cell 3": {"charge_correction_in_that_eV": 0.47, "film's_bonds_changed": {"broken": {"C–H": 1}}, "neighbours_Å": "H 1.52, H 1.90, H 2.02, C 2.09, O 2.60", "guest's_Bader_charge_e": -0.01, "cell's_moment_μB": 0, "highest_filled_level": {"over_the_film's_valence_edge_eV": 4.1, "share_on_the_guest": 0.73}}}}, "0": {"r²SCAN_lowest_sites": {"cell 2": {"film's_bonds_changed": {"broken": {"Si–C": 1}}, "neighbours_Å": "C 2.03, Si 2.21, O 2.59", "guest's_Bader_charge_e": -0.21, "cell's_moment_μB": 1.0, "guest's_Hirshfeld_moment_μB": 0.91, "highest_filled_level": {"over_the_film's_valence_edge_eV": 1.76, "share_on_the_guest": 0.83}, "lowest_empty_level": {"over_the_film's_valence_edge_eV": 3.31, "share_on_the_guest": 0.81}}}}, "+1": {"r²SCAN_lowest_sites": {"cell 1": {"charge_correction_in_that_eV": 0.4, "film's_bonds_changed": "none", "neighbours_Å": "H 2.12, O 2.34, O 2.39, O 2.45, O 2.68", "guest's_Bader_charge_e": 0.71, "cell's_moment_μB": 2.0, "guest's_Hirshfeld_moment_μB": 1.77, "highest_filled_level": {"over_the_film's_valence_edge_eV": 0.6, "share_on_the_guest": 0.89}, "lowest_empty_level": {"over_the_film's_valence_edge_eV": 2.59, "share_on_the_guest": 0.86}}, "cell 2": {"charge_correction_in_that_eV": 0.41, "film's_bonds_changed": {"broken": {"Si–C": 1}}, "neighbours_Å": "C 2.06, Si 2.20, O 2.23, C 2.30, H 2.30, O 2.50", "guest's_Bader_charge_e": 0.05, "cell's_moment_μB": 0, "highest_filled_level": {"over_the_film's_valence_edge_eV": 0.11, "share_on_the_guest": 0.77}, "lowest_empty_level": {"over_the_film's_valence_edge_eV": 2.31, "share_on_the_guest": 0.5}}, "cell 3": {"charge_correction_in_that_eV": 0.42, "film's_bonds_changed": "none", "neighbours_Å": "O 2.25, O 2.39, O 2.45, O 2.47", "guest's_Bader_charge_e": 0.72, "cell's_moment_μB": 2.0, "guest's_Hirshfeld_moment_μB": 1.79, "highest_filled_level": {"over_the_film's_valence_edge_eV": 0.49, "share_on_the_guest": 0.87}, "lowest_empty_level": {"over_the_film's_valence_edge_eV": 2.4, "share_on_the_guest": 0.86}}}}, "+2": {"r²SCAN_lowest_sites": {"cell 1": {"charge_correction_in_that_eV": 1.53, "film's_bonds_changed": {"broken": {"Si–C": 1}, "made": {"Si–O": 1}}, "neighbours_Å": "C 2.02, O 2.09, O 2.10, O 2.46", "guest's_Bader_charge_e": 0.76, "cell's_moment_μB": 1.0, "guest's_Hirshfeld_moment_μB": 0.89, "highest_filled_level": {"over_the_film's_valence_edge_eV": -0.64, "share_on_the_guest": 0.79}, "lowest_empty_level": {"over_the_film's_valence_edge_eV": 1.17, "share_on_the_guest": 0.78}}, "cell 2": {"charge_correction_in_that_eV": 1.72, "film's_bonds_changed": {"broken": {"Si–C": 1}}, "neighbours_Å": "C 2.07, O 2.21, C 2.26, Si 2.33, O 2.48", "guest's_Bader_charge_e": 0.5, "cell's_moment_μB": 1.0, "guest's_Hirshfeld_moment_μB": 0.89, "lowest_empty_level": {"over_the_film's_valence_edge_eV": -0.83, "share_on_the_guest": 0.77}}, "cell 3": {"charge_correction_in_that_eV": 1.65, "film's_bonds_changed": "none", "neighbours_Å": "H 1.88, O 2.08, O 2.11, O 2.12, O 2.53, O 2.55", "guest's_Bader_charge_e": 1.05, "cell's_moment_μB": 1.0, "guest's_Hirshfeld_moment_μB": 0.85, "lowest_empty_level": {"over_the_film's_valence_edge_eV": -0.21, "share_on_the_guest": 0.6}}}}, "+3": {"r²SCAN_lowest_sites": {"cell 1": {"charge_correction_in_that_eV": 3.59, "film's_bonds_changed": {"broken": {"Si–C": 1}, "made": {"Si–O": 1}}, "neighbours_Å": "C 2.02, O 2.04, O 2.05, O 2.05", "guest's_Bader_charge_e": 1.07, "cell's_moment_μB": 0.0, "guest's_Hirshfeld_moment_μB": 0.01, "lowest_empty_level": {"over_the_film's_valence_edge_eV": -1.63, "share_on_the_guest": 0.66}}, "cell 2": {"charge_correction_in_that_eV": 3.8, "film's_bonds_changed": {"broken": {"Si–C": 2}, "made": {"Si–O": 1}}, "neighbours_Å": "C 2.01, O 2.05, C 2.08, O 2.13", "guest's_Bader_charge_e": 0.67, "cell's_moment_μB": 0, "lowest_empty_level": {"over_the_film's_valence_edge_eV": -1.08, "share_on_the_guest": 0.48}}, "cell 3": {"charge_correction_in_that_eV": 3.35, "film's_bonds_changed": {"broken": {"Si–C": 4}, "made": {"Si–O": 1, "C–C": 1}}, "neighbours_Å": "C 2.08, C 2.15, O 2.19, Si 2.23, Si 2.34", "guest's_Bader_charge_e": -0.54, "cell's_moment_μB": 0, "lowest_empty_level": {"over_the_film's_valence_edge_eV": 0.09, "share_on_the_guest": 0.42}}}}}, "doubts": ["Some of these results are doubtful; see the notes after them."], "notes_on_the_results": {"doubts": ["At charge +1, the cells' sites rank quite differently in PBEsol and DD-PBE0 than in r²SCAN, so the mean there is probably too high, and its levels unsure.", "At charge +2, the cells' sites rank quite differently in DD-PBE0 than in r²SCAN, so the mean there is probably too high, and its levels unsure."]}, "run_times": ["the guest's starting places, by geometry alone, 3 runs: 14 to 16 s each on 4 vCPUs (AMD EPYC).", "relaxations with a learned potential, and not DFT, 30 runs (129 atoms): 6 to 34 s each on one shared H100.", "relaxations at each charge, in r²SCAN at the searches' cutoff, in our DFT code, 3 runs (129 atoms): 4,346 to 7,805 s each on 16 vCPUs (AMD EPYC, AMD EPYC 9755, Intel Xeon).", "single points in r²SCAN, then r²SCAN+rVV10, then PBEsol, with the search for lower states, in our DFT code, 18 runs (128 to 129 atoms): 62 to 652 s each on 8 vCPUs (AMD EPYC, AMD EPYC 9755, Intel Xeon).", "single points in HSE06, then DD-PBE0, with the search for lower states, in our DFT code, 3 runs (128 atoms): 14 to 16 s each on one H200.", "relaxations of the film with the guest taken out, in r²SCAN at the searches' cutoff, in our DFT code, 3 runs (128 atoms): 457 to 1,286 s each on 4 vCPUs (AMD EPYC, AMD EPYC 9755, Intel Xeon).", "single points in HSE06, then DD-PBE0, with the search for lower states, in our DFT code, 15 runs (129 atoms): 31 to 65 s each on one H100.", "relaxations at each charge, in r²SCAN at the searches' cutoff, in our DFT code, 5 runs (129 atoms): 208 to 679 s each on 4 vCPUs (AMD EPYC 9755).", "single points in r²SCAN, with the search for lower states, in our DFT code (128 atoms): 77 s on 8 vCPUs (AMD EPYC 9755).", "the free atom in r²SCAN, in our DFT code (1 atoms): 34 s on 8 vCPUs (AMD EPYC).", "the free atom in r²SCAN+rVV10, in our DFT code (1 atoms): 91 s on 8 vCPUs (Intel Xeon).", "the free atom in PBEsol, in our DFT code (1 atoms): 21 s on 8 vCPUs (AMD EPYC).", "the free atom in HSE06, in our DFT code (1 atoms): 59 s on 8 vCPUs (Intel Xeon).", "the free atom in DD-PBE0, in our DFT code (1 atoms): 52 s on 8 vCPUs (AMD EPYC).", "the guest's own crystal, relaxed in r²SCAN, in our DFT code (1 atoms): 12 s on 8 vCPUs (AMD EPYC).", "the guest's own crystal, relaxed in r²SCAN+rVV10, in our DFT code (1 atoms): 25 s on 8 vCPUs (Intel Xeon).", "the guest's own crystal, relaxed in PBEsol, in our DFT code (1 atoms): 13 s on 8 vCPUs (AMD EPYC)."]}